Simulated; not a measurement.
{"material": "amorphous Ge₁₄Se₆₅S₂₁", "family": "selector and phase-change alloys", "design": {"base": "Se", "second": "S", "second_percent": 21, "third": "Ge", "third_percent": 14, "fourth": null, "fourth_percent": 0}, "nominal_atomic_percent": {"Ge": 14.0, "S": 21.0, "Se": 65.0}, "method": "One cell of this glass, which learned potentials quenched from the melt and DFT then relaxed. One cell's values scatter about the glass's. The melts were cooled under a load, which was chosen to bring six trial glasses near their measured densities. So fast a quench leaves more disorder than a real glass has, and the composition may really crystallise or unmix. VASP then calculated the cells in r²SCAN+rVV10 at one k-point, without spin. A cell counts as relaxed if no force is over 0.15 eV/Å. A learned potential proposes how the ions follow a strain or a field, and directions in which it slides are pinned. That can leave one cell's modulus a fifth too high. The moduli are Voigt's averages, an upper bound. Neighbours are counted within 0.4 Å of the sum of their covalent radii but not across four-membered rings, and their means are over the atoms. The mean bond length averages each kind of bond's median. The formation energy is from the elements' crystals and molecules, whose runs had their own cutoff and k-meshes, with no correction. The electrons' responses are plain r²SCAN's. The spectrum is of independent electrons on a finer mesh, with the empty bands raised by HSE06's shift. Tauc's line is fitted where α is 100,000 to 400,000 per cm. The index is at 1550 nm, from that spectrum alone. The index leaves out the defects' absorption, below the Tauc gap or under 0.25 eV in r²SCAN. A nearly gapless cell's index can be a fifth from the others'.", "check_against_measurements": {"summary": "Against measurements on chalcogenide films and glasses, this method's mean error, and its root-mean-square error in a change, were: density 3% low and 4% (32 cases, and 1 with no value); Young's modulus 14% low and 20% (32 cases); index 7% high and 11% (18 cases); dielectric constant κ 4% high and 24% (8 cases, and 2 with no value); Tauc gap 22% low and 29% (27 cases). Over amorphous materials of all sorts, they were 1% high and 2% for 50 bond lengths, and 1% high and 13% for 53 coordination numbers. Between like materials the Tauc gap did no better than predicting no change. There were too few cases to judge dielectric constant κ. No formation energy or thermal conductivity was compared.", "properties": {"density": {"bar": "met", "least_change_taken_as_resolved": "10%"}, "Young's modulus": {"bar": "missed, with an error in a change of 20%, against a bar of 13% and 44% for predicting no change", "least_change_taken_as_resolved": "22%"}, "refractive index": {"bar": "missed, with an error in a change of 11%, against a bar of 3.5% and 22% for predicting no change", "least_change_taken_as_resolved": "13%"}, "mean bond length": {"bar": "missed, with an error in a change of 2.7% among films, against a bar of 2% and 22% for predicting no change", "least_change_taken_as_resolved": "4%"}, "mean coordination number": {"bar": "missed, with an error in a change of 13% (15% among films), against a bar of 10% and 69% for predicting no change", "least_change_taken_as_resolved": "17%"}}, "failed": {"Tauc gap, between like materials": "an error in a change of 29%, against a bar of 9% and 24% for predicting no change"}}, "atoms_in_the_cell": {"Ge": 14, "S": 21, "Se": 65}, "density_g_per_cm3": 3.79, "youngs_modulus_gpa": 13.14, "mean_coordination": 2.28, "mean_bond_length_angstrom": 2.32, "formation_energy_ev_per_atom": -0.027, "bulk_modulus_gpa": 10.262, "shear_modulus_gpa": 5.107, "failures": [], "structure_from_the_learned_potential": {"cubic_cell_side_angstrom": 14.406, "positions_angstrom": {"Ge": [[8.858, 13.241, 4.496], [1.644, 2.27, 12.976], [14.031, 7.682, 4.771], [8.158, 8.498, 10.95], [0.78, 1.062, 5.377], [2.052, 7.302, 1.521], [2.129, 8.809, 12.382], [13.097, 7.761, 1.404], [12.837, 2.543, 11.97], [12.454, 9.871, 6.927], [6.749, 5.263, 7.693], [11.012, 3.268, 3.551], [7.548, 8.061, 7.229], [7.751, 6.626, 13.823]], "S": [[2.363, 11.822, 3.075], [2.059, 4.302, 12.103], [3.914, 9.579, 11.244], [7.231, 4.496, 13.446], [10.806, 1.955, 0.342], [1.75, 12.431, 4.888], [6.478, 13.318, 2.235], [11.596, 9.15, 0.523], [6.719, 8.229, 12.647], [11.535, 7.853, 7.119], [3.72, 5.527, 9.386], [4.841, 2.297, 13.139], [12.393, 10.999, 1.113], [9.889, 6.622, 13.141], [3.293, 3.47, 4.844], [0.528, 8.862, 2.077], [8.771, 6.269, 7.828], [14.394, 13.495, 4.625], [4.232, 13.036, 13.1], [7.043, 12.088, 3.781], [11.1, 1.037, 3.548]], "Se": [[12.032, 12.61, 9.193], [7.015, 6.948, 1.655], [13.123, 8.095, 11.425], [10.901, 12.062, 4.341], [4.873, 10.851, 6.573], [2.722, 3.705, 10.01], [2.858, 10.304, 7.728], [3.264, 1.964, 0.272], [0.545, 10.277, 13.424], [10.001, 3.347, 9.484], [5.763, 6.865, 6.227], [11.149, 4.005, 1.264], [13.431, 2.351, 6.381], [5.727, 11.489, 13.593], [9.069, 0.469, 2.778], [0.905, 7.566, 10.733], [9.025, 4.283, 4.386], [12.982, 3.98, 4.733], [14.198, 12.375, 8.334], [13.804, 1.007, 10.366], [8.299, 12.767, 9.989], [14.23, 10.026, 8.487], [4.286, 0.262, 5.907], [6.872, 9.325, 9.128], [12.314, 6.671, 3.376], [10.073, 9.896, 11.334], [6.967, 3.026, 6.891], [13.46, 10.417, 11.664], [6.641, 14.052, 10.951], [6.996, 1.933, 10.51], [7.397, 12.718, 0.301], [4.612, 4.222, 3.343], [9.414, 12.015, 11.981], [13.521, 6.898, 7.018], [8.457, 14.2, 6.609], [2.341, 0.835, 7.154], [9.265, 8.637, 3.826], [1.603, 0.631, 11.239], [5.886, 5.418, 9.906], [3.472, 7.855, 14.119], [2.8, 13.785, 1.998], [7.859, 3.757, 2.384], [9.444, 6.468, 10.946], [0.961, 5.211, 1.284], [13.47, 9.993, 4.778], [5.672, 2.021, 8.533], [10.612, 0.906, 6.755], [3.362, 7.523, 3.492], [1.821, 2.272, 3.605], [13.938, 6.289, 14.143], [10.723, 1.109, 9.067], [13.056, 4.763, 11.105], [5.284, 13.05, 7.26], [6.118, 2.365, 2.951], [13.95, 2.239, 14.027], [2.447, 12.727, 14.344], [10.823, 12.245, 1.898], [7.653, 9.139, 2.179], [1.752, 6.564, 4.891], [10.797, 11.506, 7.467], [12.01, 4.462, 9.026], [8.565, 9.684, 5.808], [10.497, 2.332, 12.627], [3.125, 11.141, 9.899], [4.982, 4.486, 13.06]]}}, "structure_relaxed_by_dft": {"cubic_cell_side_angstrom": 14.406, "positions_angstrom": {"Ge": [[8.866, 13.166, 4.544], [1.702, 2.277, 13.024], [14.056, 7.639, 4.835], [8.203, 8.461, 10.907], [0.708, 1.019, 5.165], [2.086, 7.408, 1.524], [2.196, 8.918, 12.344], [13.107, 7.738, 1.437], [12.882, 2.659, 12.045], [12.533, 9.821, 7.046], [6.793, 5.154, 7.622], [10.961, 3.181, 3.578], [7.662, 7.933, 7.126], [7.778, 6.62, 13.765]], "S": [[2.688, 11.805, 3.261], [2.018, 4.304, 12.051], [4.002, 9.572, 11.135], [7.298, 4.478, 13.329], [10.774, 1.916, 0.35], [1.756, 12.362, 4.967], [6.433, 13.267, 2.395], [11.589, 9.108, 0.515], [6.704, 8.186, 12.571], [11.723, 7.768, 7.387], [3.761, 5.625, 9.418], [4.856, 2.309, 13.114], [12.338, 10.969, 1.094], [9.934, 6.649, 13.111], [3.232, 3.382, 4.688], [0.5, 8.92, 2.075], [8.845, 6.133, 7.782], [0.018, 13.367, 4.487], [4.062, 13.006, 13.216], [7.11, 11.945, 3.812], [11.096, 0.955, 3.531]], "Se": [[11.943, 12.49, 9.328], [7.025, 6.88, 1.605], [13.14, 8.211, 11.553], [10.938, 12.036, 4.405], [4.931, 10.944, 6.525], [2.527, 3.896, 9.899], [2.907, 10.481, 7.702], [3.358, 2.047, 0.319], [0.72, 10.499, 13.351], [9.985, 3.284, 9.449], [5.85, 6.761, 6.124], [11.204, 3.938, 1.315], [13.293, 2.094, 6.312], [5.567, 11.48, 13.776], [9.017, 0.423, 2.828], [0.894, 7.668, 10.772], [8.925, 4.153, 4.333], [12.823, 3.935, 4.898], [14.122, 12.49, 8.505], [14.145, 1.563, 10.253], [8.085, 12.685, 10.002], [14.331, 10.149, 8.573], [4.307, 0.332, 5.689], [7.035, 9.289, 9.0], [12.332, 6.652, 3.425], [10.028, 9.963, 11.385], [6.967, 2.898, 6.861], [13.411, 10.519, 11.763], [6.399, 13.985, 10.89], [6.843, 1.857, 10.464], [7.248, 12.774, 0.386], [4.552, 4.223, 3.232], [9.223, 12.031, 12.033], [13.711, 6.845, 7.096], [8.371, 14.116, 6.645], [2.32, 0.908, 6.899], [9.282, 8.662, 3.646], [1.452, 0.488, 11.466], [5.94, 5.356, 9.843], [3.514, 8.01, 14.14], [3.063, 13.769, 2.206], [7.835, 3.731, 2.236], [9.526, 6.461, 10.912], [1.052, 5.278, 1.277], [13.5, 9.932, 4.86], [5.537, 2.053, 8.509], [10.564, 0.784, 6.79], [3.364, 7.637, 3.532], [1.533, 2.468, 3.469], [13.985, 6.303, 14.151], [10.673, 1.045, 9.105], [12.853, 4.915, 11.218], [5.285, 13.183, 7.119], [6.04, 2.373, 2.706], [14.005, 2.385, 14.104], [2.334, 12.892, 0.162], [10.767, 12.168, 1.933], [7.496, 9.114, 2.164], [1.774, 6.511, 4.818], [10.834, 11.461, 7.483], [12.09, 4.32, 9.094], [8.704, 9.57, 5.731], [10.515, 2.383, 12.654], [3.238, 11.231, 9.894], [5.06, 4.495, 12.974]]}}, "run_times": ["melt and quench on a learned NEP in LAMMPS, and an anneal on PET-MAD-S 1.6, 6 runs (100 atoms): 856 to 919 s each on 4 vCPUs (AMD EPYC).", "r²SCAN+rVV10 relaxation in VASP, 6 runs (100 atoms): 523 to 2,269 s each on 16 vCPUs (AMD EPYC, Intel Xeon).", "r²SCAN response to a field in VASP, 4 runs (100 atoms): 1,241 to 2,658 s each on 16 vCPUs (AMD EPYC, Intel Xeon).", "r²SCAN+rVV10 force constants in VASP, 4 runs (100 atoms): 645 to 977 s each on 16 vCPUs (AMD EPYC).", "r²SCAN+rVV10 elastic constants in VASP, 6 runs (100 atoms): 992 to 1,893 s each on 16 vCPUs (AMD EPYC, Intel Xeon).", "HSE06 levels in VASP, 4 runs (100 atoms): 175 to 280 s each on 16 vCPUs (AMD EPYC, Intel Xeon).", "r²SCAN optical spectrum in VASP, 4 runs (100 atoms): 533 to 637 s each on 16 vCPUs (AMD EPYC, Intel Xeon)."]}